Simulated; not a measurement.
{"material": "amorphous SiO₂/largely crystalline HfO₂ with an oxide layer of 75% Cs and 25% Mg", "family": "dipole layers between amorphous silica and largely crystalline hafnia", "design": {"dopant": "Cs", "codopant": "Mg", "share": 25}, "added_cations_1e14_per_cm2": {"Cs": 5.44, "Mg": 1.81}, "method": "Learned potentials made this structure. NEP89 quenched the two films, and PET-MAD relaxed them, and then, with every mass set to 25 u, melted the middle of the stack at 5000 K, held it at 3200 K for 4.5 ps, cooled it to 1400 K in 9 ps and then to 100 K, and relaxed it. r²SCAN at 500 eV (PAW, Γ point, dipole correction) then relaxed it for up to 12 steps, towards 0.12 eV/Å. Atoms tagged 0 stayed where the potentials put them, and those tagged 2 moved as one body. The undoped stacks' and crystalline oxides' values were calculated beforehand in the DFT code, with the same PAW files. A threshold shift is the vacuum step of a blank, which is the same stack with a layer of HfO₂, less this stack's.", "check_against_measurements": "This method missed its check: for six elements, differences between mean shifts were 0.32 V off, where 0.25 was allowed and predicting no change gives 0.44. That supports a large change's direction, and not its size. The other quantities are unchecked. No measured shift was compared for Cs.", "limits": "There is no silicon channel, gate metal or fixed charge, and the layer was put at the interface by hand. The potentials have no explicit long-range electrostatics. PET-MAD's energies favour large dipoles more than r²SCAN's do, so it probably exaggerates differences between layers. The slab's free faces can set its gap. The melt's height is fixed by an assumed volume for each oxide, which the added thickness mostly repeats.", "note": "This is one small glass. Its step scatters from glass to glass by 0.6 to 1.2 V, depending on the layer, so only the mean of many is a prediction. A state's shares are as the DFT code divides it among the atoms, and another division would give other shares.", "zero_of_the_shifts": "The blank only adds HfO₂ to HfO₂, which should shift nothing, yet its vacuum step lies 0.26 ± 0.05 V from that of the stack with no layer, for an unknown cause. So the zero of these shifts is unsure by about that much, and those from the blank were mostly more negative than the measured ones.", "threshold_shift_of_all_cells_V": {"mean": -1.752, "standard_error": 0.116, "cells": 122, "mean_from_the_stack_with_no_layer": -1.481}, "r2SCAN": {"vacuum_step_hafnia_less_silica_eV": -0.458, "slab_gap_eV": 3.417, "highest_filled_state_shares": {"Si": 0.0, "O": 0.94, "Hf": 0.05, "Cs": 0.0, "Mg": 0.0}, "lowest_empty_state_shares": {"Si": 0.0, "O": 0.41, "Hf": 0.59, "Cs": 0.0, "Mg": 0.0}, "threshold_shift_V": -0.702, "largest_force_left_eV_per_angstrom": 0.593, "dopants": {"Cs": {"effective_coordination_number": 5.65, "oxygen_bond_angstrom": 3.111, "share_of_its_oxygens_on_Si": 0.52, "share_of_its_oxygens_on_Hf": 0.48}, "Mg": {"effective_coordination_number": 4.02, "oxygen_bond_angstrom": 2.003, "share_of_its_oxygens_on_Si": 0.43, "share_of_its_oxygens_on_Hf": 0.57}}, "Si_O_Si_bridges": 46, "oxygens_on_one_Si": 4, "O_O_bonds": 0}, "structure_from_the_learned_potentials": {"cell_angstrom": [10.5, 10.5, 30.0], "elements": "Si Si O O Si O Si O Si Si O O O O O O Si O O Si O O Si O O O O O Si O O O O Si O O Si Si O O Si O Si Si O O Si Si O O O O O O Si O O O O O O O Si O O Si O Si Si O O Si O O O O O O Hf O Hf O O O Hf O O O O O O O Hf O O Hf O O O Hf O Hf Hf Hf Hf O Hf O Hf Hf O Hf O O O O O Hf O O Hf Hf O O Hf Hf O O O O O O O O O Hf Hf O O O Hf O Hf Hf Cs Cs Cs Cs O O O Mg Cs Mg Cs O O", "tags": "0101000011100001110111100100111111100110000111000101011000111001111011102221111221112111112212221111212212212112212121122121211112111222112111121111111111111", "positions_angstrom": [[4.026, 0.804, 6.07], [9.678, 3.182, 10.508], [7.85, 9.579, 5.224], [7.574, 6.74, 10.0], [6.425, 9.243, 5.982], [7.815, 1.216, 8.438], [9.622, 6.257, 5.9], [5.628, 2.714, 8.718], [4.54, 8.001, 10.686], [2.877, 2.871, 10.626], [1.078, 4.675, 14.001], [0.784, 2.546, 5.379], [5.471, 4.987, 5.431], [0.204, 5.222, 5.199], [9.85, 6.064, 7.518], [5.171, 7.621, 9.219], [6.948, 2.086, 9.519], [1.454, 10.165, 9.546], [6.724, 6.075, 7.492], [6.324, 6.455, 9.011], [10.317, 4.308, 9.547], [3.387, 4.209, 9.897], [0.837, 4.412, 12.471], [9.876, 7.841, 5.552], [8.093, 5.905, 5.39], [4.211, 9.546, 10.993], [2.8, 4.302, 5.319], [1.184, 4.244, 7.392], [7.311, 6.872, 11.639], [6.404, 1.234, 10.796], [1.555, 6.255, 9.044], [2.455, 1.908, 9.38], [6.35, 2.81, 12.966], [4.719, 4.064, 8.983], [5.713, 5.112, 9.67], [3.598, 0.368, 7.604], [8.024, 10.09, 8.348], [1.521, 6.856, 10.534], [5.726, 7.472, 11.726], [4.524, 2.376, 5.914], [1.084, 0.961, 5.683], [5.212, 10.276, 5.598], [9.383, 9.387, 5.794], [9.436, 8.771, 10.876], [1.126, 5.819, 11.703], [4.218, 2.48, 11.395], [1.238, 4.073, 5.78], [2.177, 0.593, 8.392], [4.113, 4.438, 7.571], [4.794, 0.62, 12.942], [6.049, 7.687, 5.583], [3.053, 7.298, 10.877], [2.629, 0.649, 5.202], [8.453, 9.44, 9.768], [5.516, 1.813, 12.076], [6.734, 9.429, 7.584], [9.28, 9.691, 7.399], [1.032, 0.646, 7.27], [8.098, 3.079, 10.149], [1.809, 3.313, 11.753], [0.206, 7.834, 10.483], [10.432, 10.447, 5.101], [4.257, 4.004, 6.014], [10.232, 9.993, 11.633], [7.456, 5.618, 12.574], [0.883, 0.413, 10.905], [2.178, 0.536, 11.898], [0.467, 5.274, 8.412], [3.547, 10.14, 12.411], [8.455, 8.048, 11.958], [3.197, 9.105, 13.526], [6.55, 6.152, 5.897], [5.328, 9.846, 24.087], [7.794, 8.426, 22.744], [2.778, 9.969, 24.2], [4.762, 3.364, 19.641], [2.286, 4.754, 18.603], [10.499, 1.06, 22.171], [6.503, 2.715, 18.987], [10.301, 9.997, 24.243], [9.63, 1.423, 23.89], [2.439, 6.558, 20.565], [0.024, 8.355, 22.206], [10.347, 2.934, 20.552], [9.396, 4.76, 23.757], [8.381, 7.919, 18.515], [5.279, 1.094, 18.769], [6.677, 6.623, 16.991], [10.493, 7.162, 20.005], [10.443, 5.017, 22.066], [2.889, 6.627, 24.128], [7.818, 4.574, 22.573], [3.778, 8.215, 19.986], [0.393, 3.086, 24.037], [8.262, 6.452, 24.218], [6.549, 10.031, 22.517], [4.726, 6.182, 19.47], [6.922, 2.844, 17.072], [5.12, 5.147, 22.041], [8.827, 3.141, 16.498], [5.357, 1.37, 22.281], [3.603, 4.836, 20.34], [4.033, 8.309, 23.638], [1.722, 3.082, 22.511], [6.554, 6.77, 18.94], [2.545, 8.336, 22.224], [1.434, 10.032, 22.594], [8.736, 8.352, 15.438], [4.085, 1.123, 23.891], [9.273, 1.171, 20.256], [8.727, 2.555, 14.692], [9.455, 8.102, 23.795], [0.202, 6.512, 24.099], [5.199, 8.375, 21.931], [2.623, 4.874, 22.284], [7.293, 4.721, 19.148], [5.61, 1.813, 24.899], [0.906, 3.192, 18.733], [5.523, 8.507, 19.122], [8.48, 3.032, 24.599], [6.759, 6.401, 22.701], [8.866, 4.532, 20.408], [7.868, 0.942, 23.169], [10.101, 4.858, 18.89], [4.152, 5.01, 23.792], [8.66, 6.958, 16.663], [7.826, 10.214, 20.777], [2.588, 8.013, 18.375], [0.353, 6.693, 16.825], [3.309, 3.087, 23.962], [3.111, 10.087, 20.386], [2.292, 1.675, 18.371], [2.42, 3.046, 20.574], [5.381, 6.839, 24.075], [2.563, 1.218, 22.37], [1.516, 6.536, 22.53], [3.615, 1.416, 19.803], [7.758, 6.65, 20.842], [5.841, 4.365, 24.579], [10.275, 9.992, 19.861], [9.059, 8.458, 20.31], [7.782, 2.635, 20.572], [1.241, 6.542, 18.658], [6.67, 2.88, 23.659], [4.466, 5.299, 13.254], [0.599, 10.064, 17.145], [5.033, 9.116, 16.38], [0.672, 7.952, 13.936], [8.911, 5.054, 15.852], [10.478, 1.752, 10.521], [9.37, 1.888, 18.344], [0.404, 4.996, 15.777], [4.005, 2.679, 16.187], [8.012, 3.833, 13.332], [7.848, 10.478, 13.832], [0.448, 3.321, 16.754], [9.813, 3.822, 12.047]]}, "structure_after_r2SCAN": {"cell_angstrom": [10.5, 10.5, 30.0], "elements": "Si Si O O Si O Si O Si Si O O O O O O Si O O Si O O Si O O O O O Si O O O O Si O O Si Si O O Si O Si Si O O Si Si O O O O O O Si O O O O O O O Si O O Si O Si Si O O Si O O O O O O Hf O Hf O O O Hf O O O O O O O Hf O O Hf O O O Hf O Hf Hf Hf Hf O Hf O Hf Hf O Hf O O O O O Hf O O Hf Hf O O Hf Hf O O O O O O O O O Hf Hf O O O Hf O Hf Hf Cs Cs Cs Cs O O O Mg Cs Mg Cs O O", "tags": "0101000011100001110111100100111111100110000111000101011000111001111011102221111221112111112212221111212212212112212121122121211112111222112111121111111111111", "positions_angstrom": [[4.026, 0.804, 6.07], [9.641, 3.175, 10.479], [7.85, 9.579, 5.224], [7.557, 6.725, 9.973], [6.425, 9.243, 5.982], [7.815, 1.216, 8.438], [9.622, 6.257, 5.9], [5.628, 2.714, 8.718], [4.529, 8.0, 10.676], [2.791, 2.879, 10.539], [0.921, 4.617, 13.972], [0.784, 2.546, 5.379], [5.471, 4.987, 5.431], [0.204, 5.222, 5.199], [9.85, 6.064, 7.518], [5.147, 7.619, 9.199], [6.936, 2.082, 9.526], [1.479, 10.164, 9.545], [6.724, 6.075, 7.492], [6.297, 6.451, 9.004], [10.32, 4.299, 9.531], [3.382, 4.221, 9.902], [0.783, 4.389, 12.418], [9.876, 7.841, 5.552], [8.093, 5.905, 5.39], [4.16, 9.549, 10.956], [2.8, 4.302, 5.319], [1.184, 4.244, 7.392], [7.288, 6.849, 11.612], [6.424, 1.248, 10.828], [1.58, 6.225, 9.038], [2.304, 1.994, 9.26], [6.033, 2.973, 12.85], [4.712, 4.056, 8.99], [5.696, 5.111, 9.661], [3.598, 0.368, 7.604], [8.024, 10.09, 8.348], [1.533, 6.842, 10.522], [5.738, 7.527, 11.704], [4.524, 2.376, 5.914], [1.084, 0.961, 5.683], [5.212, 10.276, 5.598], [9.383, 9.387, 5.794], [9.445, 8.722, 10.831], [1.094, 5.808, 11.68], [4.101, 2.192, 11.103], [1.238, 4.073, 5.78], [2.177, 0.593, 8.392], [4.113, 4.438, 7.571], [4.687, 0.642, 12.915], [6.049, 7.687, 5.583], [3.049, 7.289, 10.87], [2.629, 0.649, 5.202], [8.432, 9.412, 9.757], [5.377, 1.836, 12.005], [6.734, 9.429, 7.584], [9.28, 9.691, 7.399], [1.032, 0.646, 7.27], [8.076, 3.108, 10.091], [1.804, 3.303, 11.749], [0.22, 7.819, 10.394], [10.432, 10.447, 5.101], [4.257, 4.004, 6.014], [10.21, 9.948, 11.594], [7.382, 5.598, 12.54], [0.834, 0.402, 10.885], [2.098, 0.53, 11.904], [0.467, 5.274, 8.412], [3.477, 10.136, 12.367], [8.511, 7.948, 11.905], [3.1, 9.094, 13.471], [6.55, 6.152, 5.897], [3.857, 9.602, 23.624], [6.322, 8.183, 22.281], [1.307, 9.726, 23.737], [3.776, 3.255, 19.018], [1.238, 4.545, 18.221], [9.079, 0.914, 21.767], [5.588, 2.63, 18.533], [8.83, 9.754, 23.78], [8.158, 1.179, 23.427], [1.453, 6.351, 20.134], [-1.426, 8.012, 21.769], [9.578, 2.714, 20.138], [7.926, 4.517, 23.294], [7.581, 7.645, 18.056], [4.636, 0.894, 18.638], [5.868, 6.355, 16.498], [9.259, 6.385, 19.802], [9.054, 4.675, 21.67], [1.418, 6.384, 23.664], [6.347, 4.331, 22.11], [2.821, 7.961, 19.455], [-1.078, 2.842, 23.573], [6.791, 6.209, 23.755], [5.078, 9.788, 22.054], [3.782, 5.971, 19.091], [6.32, 2.489, 16.732], [3.757, 4.802, 21.637], [8.248, 2.84, 16.265], [3.886, 1.127, 21.818], [2.547, 4.596, 19.918], [2.562, 8.066, 23.175], [0.252, 2.838, 22.048], [5.579, 6.56, 18.458], [1.074, 8.093, 21.761], [-0.037, 9.789, 22.13], [7.996, 8.049, 15.032], [2.614, 0.879, 23.428], [8.348, 0.886, 19.797], [8.338, 2.22, 14.49], [7.984, 7.858, 23.332], [-1.269, 6.269, 23.636], [3.86, 7.991, 21.506], [1.152, 4.631, 21.82], [6.346, 4.606, 18.749], [4.139, 1.57, 24.435], [0.191, 2.757, 18.337], [4.559, 8.298, 18.56], [7.009, 2.789, 24.136], [5.288, 6.158, 22.237], [8.047, 4.402, 19.808], [6.397, 0.699, 22.706], [8.987, 4.29, 18.1], [2.681, 4.766, 23.329], [7.868, 6.635, 16.199], [6.911, 9.926, 20.222], [1.464, 7.807, 18.003], [-0.514, 6.433, 16.505], [1.838, 2.843, 23.498], [2.507, 9.861, 20.016], [1.583, 1.347, 17.97], [1.589, 2.759, 20.207], [3.91, 6.595, 23.611], [1.092, 0.975, 21.906], [0.045, 6.293, 22.066], [2.874, 1.218, 19.494], [6.552, 6.609, 20.402], [4.37, 4.122, 24.115], [9.51, 9.65, 19.843], [7.957, 8.173, 19.938], [6.997, 2.441, 19.978], [0.227, 6.283, 18.382], [5.199, 2.636, 23.196], [4.51, 5.647, 13.77], [-0.225, 9.758, 16.825], [5.188, 9.681, 16.28], [0.582, 7.82, 13.951], [8.24, 4.741, 15.273], [10.414, 1.725, 10.489], [8.86, 1.465, 17.923], [-0.213, 4.742, 15.518], [2.62, 2.187, 15.288], [7.729, 3.848, 13.42], [7.552, 10.331, 13.487], [-0.114, 2.982, 16.331], [9.78, 3.804, 11.998]]}, "run_times": ["melt and quench of 2 cells with the learned potential PET-MAD, 64 runs (157 atoms): 2,923 to 5,324 s each on 4 vCPUs (AMD EPYC, Intel Xeon).", "r²SCAN relaxation, 126 runs (157 atoms): 111 to 1,093 s each on 16 vCPUs (AMD EPYC, Intel Xeon).", "HSE06 single point, 4 runs (157 atoms): 379 to 848 s each on 16 vCPUs (AMD EPYC, Intel Xeon)."]}